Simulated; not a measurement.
{"formula": "HgGeWO6", "space_group": "P312", "property": "refractive index and optical absorption", "method": {"name": "r²SCAN by independent particles, moved to HSE06's gap, without excitons, local fields, phonons or spin–orbit coupling", "program": "dft", "known_error": "In our tests on 54 crystals with direct gaps over 1.2 eV, it missed the refractive index measured below the gap by 3% on average, while Abbe numbers were about a quarter too high, and absorption near the edge was often only half the measured."}, "notes": ["If p, d or f levels of Hg and W form a band edge, spin–orbit coupling mixes them, which can brighten a weak or forbidden transition, though not one that parity forbids.", "The onsets share the error of HSE06's gap. In our tests on 25 oxides of early transition metals to which it gave 2 to 4 eV, HSE06 missed the measured gap, mostly an edge of absorption, by 0.4 eV on average, and was usually too wide.", "The remaining notes are on the crystal's structure and ground state.", "The gap in r²SCAN is typically 20 to 30% too narrow, by our tests."], "caution": "Some of these results are doubtful; see the notes after them.", "values": {"refractive_index_at_long_wavelengths": 2.24, "electronic_permittivity": 5.04, "refractive_index_at_589_nm": 2.34, "refractive_index_at_589_nm_by_polarisation": {"across c": 2.36, "along c": 2.3}, "birefringence_at_long_wavelengths": 0.066, "birefringence_at_589_nm": 0.063, "abbe_number": 17, "onset_of_direct_absorption_at_1_per_μm_eV": 3.72, "onset_above_band_gap_eV": 0.65, "onset_of_direct_absorption_at_10_per_μm_eV": 4.15, "direct_absorption_at_589_nm_per_μm": 0, "efficiency_of_an_ideal_solar_cell_0.5_μm_thick_by_direct_absorption_percent": 0.5}, "structure": {"cell": {"a": 5.095, "c": 4.909}, "sites": [["Hg", "1a", 0, 0, 0], ["Ge", "1d", "1/3", "2/3", 0.5], ["W", "1f", "2/3", "1/3", 0.5], ["O", "6l", 0.004, 0.3807, 0.2872]], "relaxed_in": "r²SCAN", "starting_structure": "a calculated one from the Alexandria database"}, "ground_state": {"method": "r²SCAN", "program": "dft", "energy_above_hull_meV_per_atom": 100, "magnetic_order": "none"}, "notes_on_the_results": {"notes": ["Every transition is moved up by 1.00 eV, which makes the least direct gap 3.59 eV, as in HSE06. The band gap in HSE06 is 3.07 eV, and without phonons nothing is absorbed between the two.", "The transition across r²SCAN's least direct gap, at M, is weak: its Kane energy 2|p|²/m is 0.05 eV, as a mean over polarisations (0.06 across c and 0.01 along c). The first transition at that point whose mean Kane energy is 1 eV or more lies 1.67 eV higher.", "The polarisations' onsets lie close together: their spread, from where one reaches 1 per μm to where all do, is 0.04 eV.", "Up to 11 eV, the mean ε₂, smoothed by 0.1 eV, has peaks of 8.8 at 5.3 eV and 2.2 at 8.5 eV.", "Sunlight (AM1.5G) offers 1.5 mA/cm² above the band gap of 3.07 eV, of which a film 500 nm thick on a mirror, with no reflection at its front, absorbs 0.2 by direct transitions. With only the radiative loss of a perfect absorber with that gap, a film's efficiency would be 0.5%. With so indirect a gap a real film also absorbs with a phonon's help, as silicon does, and could be far more efficient.", "Spin–orbit coupling, which is left out, narrows the least direct gap by 0.08 eV, and may move the onsets by as much."]}, "run_times": {"this_property": ["HSE06 single point with band energies (9 atoms, 96 k-points, bands at 4 k-points): 24 s on 16 vCPUs (Intel Xeon).", "r²SCAN single point with independent-particle optics (9 atoms, 150 k-points, 73 bands, k·p interpolation between the k-points): 39 s on 4 vCPUs (Intel Xeon).", "r²SCAN single point with independent-particle optics (9 atoms, 150 k-points, 1 k-point for the optics, 20 empty bands): 16 s on 4 vCPUs (Intel Xeon).", "Together these used 10 vCPU-minutes."]}}